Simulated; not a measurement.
{"formula": "Ba2CaFeV2F14", "space_group": "C2/c", "property": "band gap", "method": {"name": "HSE06, without phonons or spin–orbit coupling", "program": "dft", "known_error": "In our tests on 44 magnetic insulators of 3d metals, HSE06 missed the measured gap, mostly an edge of absorption, by 0.7 eV on average, and was usually too wide."}, "notes": ["HSE06 can hold up moments and open a false gap in a compound that is really a metal, as many with one d electron or a mixed valence are.", "Coordinates of k are in the reciprocal axes of the conventional cell.", "The remaining notes are on the crystal's structure and ground state.", "r²SCAN+U can choose the wrong magnetic order, or give one to a crystal that really has none."], "values": {"band_gap_eV": 2.47, "gap_type": "direct", "valence_top_at": "Γ", "conduction_bottom_at": "Γ", "least_direct_gap_eV": 2.47, "sizes_of_the_largest_moments_within_atomic_spheres_μB": {"Fe": 3.42, "V": 1.52}}, "structure": {"cell": {"a": 13.733, "b": 5.376, "c": 14.917, "beta": 91.46}, "sites": [["Ba", "8f", 0.1912, 0.4517, 0.1213], ["Ca", "4e", 0, 0.943, 0.25], ["Fe", "4a", 0, 0, 0], ["V", "8f", 0.1204, 0.4998, 0.3761], ["F", "8f", 0.0104, 0.4101, 0.6577], ["F", "8f", 0.0546, 0.0851, 0.1191], ["F", "8f", 0.0851, 0.3212, 0.4837], ["F", "8f", 0.1255, 0.2169, 0.2949], ["F", "8f", 0.1293, 0.2007, 0.9525], ["F", "8f", 0.1607, 0.2862, 0.7764], ["F", "8f", 0.2471, 0.0594, 0.5898]], "relaxed_in": "r²SCAN+U (U = 2.5 eV on Fe and 1 eV on V)", "starting_structure": "a calculated one from the Materials Project"}, "ground_state": {"method": "r²SCAN+U", "program": "dft", "energy_above_hull_meV_per_atom": 0, "band_gap_eV": 1.41, "magnetic_order": "ferrimagnetic"}, "notes_on_the_results": {"notes": ["Both edges belong to the spin of the negative moments.", "The valence bands are as high at the zone-boundary point k = (1, 0, 0), to within 0.01 eV."]}, "run_times": {"this_property": ["HSE06 single point with band energies (40 atoms, 12 k-points, bands at 5 k-points, spin-polarised): 2.6 min on 32 vCPUs (Intel Xeon)."]}}